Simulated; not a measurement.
{"formula": "Ag2CdSnSe4", "space_group": "Pm", "property": "relaxed structure and formation energy", "method": {"name": "r²SCAN+rVV10", "program": "dft", "known_error": "On compounds with a large volume per atom in our tests, it missed measured formation enthalpies by 0.06 eV per atom and volumes by 1.7% on average. Its competing phases and elements may have used any of our builds. Put on one zero, their energies agreed within 0.13 meV per atom in nine of ten, but about one magnetic run in fifty ended in another state."}, "notes": ["The values with spin–orbit coupling rest on a further run, with no atom moved. All the others leave it out.", "The hull is built from a list of measured and predicted phases of these elements, in the same method. Most of those were relaxed by a learned potential and then loosely by DFT, which in a few left the potential's cell as it was.", "In our tests the cohesive energies of 22 transition metals missed by 0.4 eV per atom on average, and a compound carries its elements' errors in proportion.", "A label such as Ag1 counts that element's sites, in the structure's order.", "The formation energy is relative to fcc Ag, hcp Cd, grey Sn and trigonal Se.", "The relaxed crystal is itself among the listed phases, one from the Materials Project.", "r²SCAN+rVV10 puts Cu's and Ag's filled d levels too high, so such a compound's gap is typically 0.6 to 1.1 eV too narrow, and can close."], "caution": "Some of these results are doubtful; see the notes after them.", "values": {"formation_energy_eV_per_atom": -0.331, "energy_above_hull_meV_per_atom": 65, "cohesive_energy_eV_per_atom": 3.07, "band_gap_eV": 0.0, "states_at_fermi_level_per_eV_per_atom": 0.05, "unenhanced_sommerfeld_coefficient_mJ_per_K2_per_mol_of_atoms": 0.11, "density_g_per_cm3": 5.72, "volume_Å3_per_atom": 27.7, "magnetic_order": "none", "formation_energy_with_spin_orbit_eV_per_atom": -0.328, "band_gap_with_spin_orbit_eV": 0.0, "states_at_fermi_level_with_spin_orbit_per_eV_per_atom": 0.04, "dimensions_of_bonding": 3, "is_polar": true, "nearest_neighbours_Å": {"Sn–Se": 2.52, "Ag–Se": 2.57, "Cd–Se": 2.57}, "neighbours": {"Ag1": "4 Se (1 at 2.59 and 3 at 2.63 Å) [AgSe₄ tetrahedron, angles 105 to 114°]", "Ag2": "4 Se (1 at 2.57, 2 at 2.65 and 1 at 2.82 Å) [AgSe₄ tetrahedron, angles 102 to 119°]", "Cd": "4 Se (2 at 2.57, 1 at 2.65 and 1 at 2.72 Å) [CdSe₄ tetrahedron, angles 104 to 115°]", "Sn": "4 Se (2 at 2.52 and 2 at 2.66 Å) [SnSe₄ tetrahedron, angles 104 to 114°]", "Se1": "2 Cd at 2.57 Å and 2 Ag at 2.57 and 2.59 Å", "Se2": "2 Ag at 2.63 and 2.82 Å and 2 Sn at 2.66 Å", "Se3 and Se4": "1 Sn at 2.52 Å, 2 Ag at 2.63 to 2.65 Å and 1 Cd at 2.65 to 2.72 Å"}, "shortest_distances_of_other_pairs_Å": {"Ag–Cd": 3.93}, "lowest_mixture_of_other_formulas": [{"formula": "Ag8SnSe6", "space_group": "Pmn2_1", "share_of_atoms": 0.469, "formation_energy_eV_per_atom": -0.191, "structure_is_from": "the Materials Project"}, {"formula": "SnSe2", "space_group": "P-3m1", "share_of_atoms": 0.281, "formation_energy_eV_per_atom": -0.443, "structure_is_from": "the Materials Project"}, {"formula": "CdSe", "space_group": "P6_3mc", "share_of_atoms": 0.25, "formation_energy_eV_per_atom": -0.726, "structure_is_from": "the Materials Project"}], "energy_above_that_mixture_meV_per_atom": 65}, "measured": ["Measured on Ag2CdSnSe4 (orthorhombic, Cmc21): density 5.821 g/cm³ (X-ray density).", "Measured on Ag2CdSnSe4 (orthorhombic, Cmc21): density 5.821 g/cm³ (calculated from X-ray lattice parameters).", "Measured on Ag2CdSnSe4 (orthorhombic, Cmc21): formation enthalpy -300.8 kJ/mol (298 K, EMF).", "Measured on Ag2CdSnSe4 (orthorhombic, Cmc21): formation enthalpy -0.3897 eV/atom (298 K, EMF)."], "structure": {"cell": {"a": 7.031, "b": 4.192, "c": 7.519, "beta": 89.52}, "sites": [["Ag", "1a", 0, 0, 0], ["Ag", "1a", 0.4876, 0, 0.3704], ["Cd", "1b", 0.0337, 0.5, 0.5001], ["Sn", "1b", 0.5033, 0.5, 0.8326], ["Se", "1a", 0.1259, 0, 0.3223], ["Se", "1a", 0.6266, 0, 1.0174], ["Se", "1b", 0.1446, 0.5, 0.8355], ["Se", "1b", 0.6471, 0.5, 0.5246]], "relaxed_in": "r²SCAN+rVV10", "before_relaxation": {"source": "a calculated one from the Materials Project", "space_group": "Pm", "cell": {"a": 7.135, "b": 4.369, "c": 7.536, "beta": 90.03}, "sites": [["Ag", "1a", 0, 0, 0], ["Ag", "1a", 0.477, 0, 0.3352], ["Cd", "1b", 0.0017, 0.5, 0.4904], ["Sn", "1b", 0.4829, 0.5, 0.8148], ["Se", "1a", 0.1086, 0, 0.3287], ["Se", "1a", 0.6169, 0, 0.9899], ["Se", "1b", 0.1224, 0.5, 0.8331], ["Se", "1b", 0.6147, 0.5, 0.4971]]}}, "notes_on_the_results": {"notes": ["DFT reaches this structure both by itself and after a learned potential has taken the relaxation's first steps. No distortion of lower symmetry was looked for, except any that an order of spins or orbitals brings, so the crystal may be unstable against one.", "The states at the Fermi level are averaged over about 0.1 eV. Its bands overlap so little that this average may be what gives it most of them, so they and the Sommerfeld coefficient are only rough.", "Through its 4 Se, each Ag shares corners with 4 Ag (Ag–Se–Ag 105 to 119°), 4 Cd and 4 Sn. Through its 4 Se, Cd shares corners with 8 Ag, 2 Cd (Cd–Se–Cd 109°) and 2 Sn. Through its 4 Se, Sn shares corners with 8 Ag, 2 Cd and 2 Sn (Sn–Se–Sn 104°).", "Another structure of this formula, one from OQMD in space group I-42m, lies 51 meV per atom below the crystal. That structure has a formation energy of −0.381 eV per atom and 27.5 Å³ per atom, and is listed with 8 atoms in its primitive cell. On its own mesh of k-points, that structure's gap is 0.1 eV in r²SCAN+rVV10 (a full calculation, which looks between those k-points, may find it up to 1 eV narrower, or closed).", "No lower state came from starting with parallel spins.", "Any gap is under 0.05 eV, as the valence and conduction bands touch or nearly do.", "With spin–orbit coupling any gap is at most 0.05 eV."]}, "run_times": {"relaxation_and_ground_state": ["r²SCAN+rVV10 single point, 7 runs (8 atoms): from 12 s (168 k-points, light settings) to 45 s (168 k-points, spin-polarised, light settings) on 4 vCPUs, summing to 3.0 min.", "r²SCAN+rVV10 relaxation (8 atoms, 168 k-points, 8 steps): 38 s on 16 vCPUs (AMD EPYC).", "r²SCAN+rVV10 relaxation (8 atoms, 60 k-points, 6 steps): 47 s on 4 vCPUs (Intel Xeon Platinum 8259CL).", "r²SCAN+rVV10 single point with band energies, 3 runs (8 atoms, 216 k-points): from 30 s (bands at 20 k-points) to 45 s (bands at 22 k-points) on 4 vCPUs, summing to 1.9 min.", "r²SCAN+rVV10 single point with density of states (8 atoms, 105 k-points, 840-point k-mesh for the density of states): 19 s on 16 vCPUs (AMD EPYC).", "r²SCAN+rVV10+SOC single point with density of states (8 atoms, 105 k-points, 840-point k-mesh for the density of states): 15 s on one H100 GPU.", "r²SCAN+rVV10+SOC single point with band energies (8 atoms, 105 k-points, bands at 14 k-points): 23 s on 16 vCPUs (AMD EPYC).", "Together these used 44 vCPU-minutes and 15 s of an H100."]}}